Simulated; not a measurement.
{"formula": "VPt6Sb", "space_group": "P4/mmm", "property": "magnetocrystalline anisotropy and orbital moments", "method": {"name": "r²SCAN with spin–orbit coupling, in the projected form, by second variation, summed by tetrahedra", "program": "dft", "known_error": "On 20 ferromagnetic metals in our tests, given their measured structures and orders, it had the measured easy direction for 16 and the anisotropy constant within a factor of two for 10, but another order can reverse its sign. r²SCAN has no unique form for spins that can tilt. On 60 random magnets with small cells, in the DFT code but with smearing, older PAW data and coarser k-meshes, the spin–orbit part in its multicollinear form, which we trust less, differed from the projected form's by a median of 21%, and had the other sign for 6. In the projected form, second variation came within 10% of self-consistent runs for 56 of the 58 of those that had both."}, "notes": ["With so heavy an element, second variation can be a third off a self-consistent result.", "The anisotropy is for 0 K, and includes the dipolar energy. We haven't tested the orbital moments against measurements.", "An element's sites are numbered as they come in the structure.", "The remaining notes are on the crystal's structure and ground state.", "r²SCAN can give a metal moments that are too large, or that the real one lacks, and can choose the wrong order."], "structure": {"cell": {"a": 3.965, "c": 8.019}, "sites": [["V", "1a", 0, 0, 0], ["Pt", "1c", 0.5, 0.5, 0], ["Pt", "1d", 0.5, 0.5, 0.5], ["Pt", "4i", 0, 0.5, 0.2377], ["Sb", "1b", 0, 0, 0.5]], "relaxed_in": "r²SCAN", "starting_structure": "a calculated one from the Alexandria database"}, "values": {"anisotropy_constant_MJ_per_m3": 3.82, "anisotropy_energy_meV_per_magnetic_atom": 3.0, "easy_axis": "c", "direction_is_clear_of_the_k_point_error": true, "spin_magnetisation_T": 0.19, "orbital_moments_μB": {"spins along c": {"V": 0.043, "Pt1": -0.025, "Pt2": 0.005, "Pt3": -0.003, "Sb": -0.006}, "spins along a": {"V": 0.065, "Pt1": -0.009, "Pt2": 0.025, "Pt3": -0.019, "Sb": 0.007}}}, "ground_state": {"method": "r²SCAN", "program": "dft", "energy_above_hull_meV_per_atom": 72, "magnetic_order": "ferromagnetic"}, "notes_on_the_results": {"notes": ["Spin–orbit coupling is added to the collinear state by second variation. In r²SCAN the spin moments within atomic spheres are V 1.75, Pt1 0.03, Pt2 0.08, Sb 0.04 μB.", "The easy axis is c. Spins at right angles to it, along a, cost 3.01 meV per magnetic atom more, so K = 3.82 MJ/m³, to within about 0.28 from the k-points and how they are summed.", "In meV per magnetic atom, the energy along a less that along c is made of +2.57 from spin–orbit coupling in second variation with smearing, +0.44 from removing the smearing and −0.01 from the dipolar fields between the atoms (without a sample's shape). Half the change in each element's spin–orbit energy is V +0.08, Pt +2.05, Sb +0.01. That splits what two elements cause together equally between them, and would add up to the first part if second order were exact.", "Orbital moments are means over a site's atoms, projected on orthogonalised (Löwdin) atomic orbitals, in second variation, and positive where parallel to the atom's spin.", "The anisotropy field 2|K|/M would be 49.5 T and the hardness 11.29, but no field, magnetic hardness or energy product is given as a value where μ₀M is under 0.2 T.", "The dipolar part is summed over the spin density of the run without spin–orbit coupling. It leaves out each atom's field on itself, taking an atom to be all the points that lie nearest to it.", "In its projected form, r²SCAN sees the spin density only along the direction that is being tested, so a tilt of the spins away from that direction has no exchange field.", "The finest k-mesh has 11,664 points. The directions' energies are summed on it by tetrahedra, which have no smearing but converge more slowly with the k-mesh. The density, the spin and orbital moments and the elements' shares have a Gaussian smearing of 0.1 eV. The PAW data and the cutoff, of 627 eV, are the defaults of the DFT code."]}, "run_times": {"this_property": ["r²SCAN single point (8 atoms, 432 k-points, spin-polarised): 33 s on 4 vCPUs (Intel Xeon).", "NumPy and SciPy, dipolar sum over the spin density: 4 s on 4 vCPUs (Intel Xeon).", "r²SCAN single point with force-theorem magnetic anisotropy, continued from the converged state, 2 runs (8 atoms, 432 k-points, spin-polarised): 3.8 min (3,456-point k-mesh for the non-self-consistent bands) and 9.8 min (11,664-point k-mesh for the non-self-consistent bands) on 4 vCPUs (Intel Xeon).", "Together these used 57 vCPU-minutes."]}}